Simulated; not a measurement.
{"formula": "Cr3Sb(PO4)6", "space_group": "P1", "property": "band gap and magnetic moments under pressure", "method": {"name": "r²SCAN+U (U = 1 eV on Cr), from cells of slightly less and more volume with the shape and atoms relaxed, at 0 K", "program": "dft", "known_error": "In our tests of r²SCAN on nine mostly stiff crystals without moments, the gap's dE/d ln V was on average 1.0 eV from the measured one and its dE/dP 7 meV per GPa, though a soft crystal's error per GPa can be many times that, and those tests say nothing of a magnet's slopes."}, "notes": ["The slopes leave out spin–orbit coupling, which can change them.", "The remaining notes are on the crystal's structure and ground state.", "r²SCAN+U can choose the wrong magnetic order, or give one to a crystal that really has none.", "With a U, an order of the d orbitals can distort a crystal far more than it really does."], "caution": "Some of these results are doubtful; see the notes after them.", "structure": {"cell": {"a": 8.202, "b": 8.21, "c": 8.653, "alpha": 61.77, "beta": 61.89, "gamma": 60.07}, "sites": [["Cr", "1a", 0, 0, 0], ["Cr", "1a", 0.213, 0.2155, 0.3613], ["Cr", "1a", 0.4929, 0.4958, 0.5169], ["Sb", "1a", 0.7094, 0.7089, 0.8754], ["P", "1a", 0.1113, 0.3819, 0.6902], ["P", "1a", 0.3198, 0.8935, 0.1872], ["P", "1a", 0.3801, 0.8196, 0.6893], ["P", "1a", 0.6032, 0.3166, 0.1926], ["P", "1a", 0.8191, 0.1121, 0.6883], ["P", "1a", 0.8899, 0.6037, 0.1904], ["O", "1a", 0.0914, 0.4556, 0.217], ["O", "1a", 0.1281, 0.1895, 0.8488], ["O", "1a", 0.1663, 0.3512, 0.5097], ["O", "1a", 0.1789, 0.874, 0.1336], ["O", "1a", 0.1882, 0.832, 0.8465], ["O", "1a", 0.24, 0.0936, 0.2121], ["O", "1a", 0.2515, 0.467, 0.6683], ["O", "1a", 0.3481, 0.7322, 0.3656], ["O", "1a", 0.3477, 0.9805, 0.5087], ["O", "1a", 0.4564, 0.2414, 0.2101], ["O", "1a", 0.4686, 0.6166, 0.6645], ["O", "1a", 0.5203, 0.8821, 0.0295], ["O", "1a", 0.5356, 0.8455, 0.7213], ["O", "1a", 0.55, 0.3512, 0.3724], ["O", "1a", 0.5741, 0.517, 0.034], ["O", "1a", 0.6144, 0.2491, 0.6751], ["O", "1a", 0.7291, 0.5499, 0.3651], ["O", "1a", 0.8126, 0.1703, 0.1507], ["O", "1a", 0.8447, 0.1287, 0.8449], ["O", "1a", 0.8478, 0.8972, 0.7221], ["O", "1a", 0.871, 0.813, 0.1493], ["O", "1a", 0.8853, 0.5743, 0.0284], ["O", "1a", 0.8976, 0.5376, 0.7211], ["O", "1a", 0.9768, 0.1652, 0.5069]], "relaxed_in": "r²SCAN+U (U = 1 eV on Cr)", "starting_structure": "a calculated one from the Materials Project"}, "values": {"gap_slope_with_pressure_meV_per_GPa": null, "gap_slope_with_log_volume_eV": null, "least_direct_gap_slope_with_log_volume_eV": -0.83, "log_moment_slope_with_log_volume": 0.6, "hydrostatic_bulk_modulus_GPa": 65.5}, "ground_state": {"method": "r²SCAN+U", "program": "dft", "energy_above_hull_meV_per_atom": 48, "band_gap_eV": 0.27, "band_gap_with_spin_orbit_eV": 0.27, "magnetic_order": "ferromagnetic"}, "notes_on_the_results": {"notes": ["With 1% less and more volume (steps of 0.01 in ln V), and the shape and atoms relaxed, in the same magnetic order, the pressure changes by +0.67 and −0.64 GPa, which is a bulk modulus of 65.5 GPa. Each 1% of volume changes a by 0.32%, b by 0.31% and c by 0.37%, and the angles too.", "The r²SCAN+U gap changes by +5 meV when squeezed and by −9 meV when stretched. Those make no single slope, as the bottom of the conduction bands moves to another k-point when squeezed. The squeezed side alone gives a dE/d ln V of −0.48 eV and the stretched side −0.93, and neither counts as a result.", "The least direct gap changes by +9 meV when squeezed and by −8 meV when stretched, so its dE/d ln V is −0.83 eV and its dE/dP is 12.7 meV per GPa.", "The integral of the spin density's size, which is 0.22 μB per atom, changes by −0.58% when squeezed and by +0.63% when stretched, so d ln m/d ln V is 0.60. The net moment doesn't change.", "A slope of under 1 eV in the volume is within the method's error, so even its sign is unsure.", "The remaining notes are on the crystal's structure and ground state.", "The crystal's relaxation moved far from the starting structure.", "The crystal's relaxation began in space group R3 with 34 atoms in the primitive cell, and didn't keep that symmetry.", "In our tests on oxides of tetravalent or pentavalent Cr, so narrow a gap in r²SCAN with a U was typically a quarter of HSE06's. So it may be several times too narrow, though the only one that we could set against measurement was too wide."]}, "run_times": {"this_property": ["r²SCAN+U relaxation in a fixed cell, 9 runs (34 atoms, 120 k-points, spin-polarised): from 98 s (1 step) to 11 min (9 steps) on 16 vCPUs (AMD EPYC), summing to 61 min.", "r²SCAN+U single point with band energies, 3 runs (34 atoms, 120 k-points, spin-polarised): from 3.1 min to 4.4 min (both of those: bands at 201 k-points) on 16 vCPUs (AMD EPYC), summing to 11 min.", "Together these used 19 vCPU-hours."]}}